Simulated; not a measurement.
{"formula": "Ca3NbN3", "space_group": "Cmcm", "property": "spin–orbit splittings at the band edges", "method": {"name": "r²SCAN with spin–orbit coupling", "program": "dft", "known_error": "In our tests on 11 semiconductors with no atom heavier than tellurium, r²SCAN's split-off energies were typically 5% under the measured ones (in Carrier and Wei, arXiv:cond-mat/0403409), while its gaps are usually too narrow, and its spin splittings have had only one test against measurement (Sakano et al., arXiv:1205.3005)."}, "notes": ["The bands, and so the gap, were made self-consistent with spin–orbit coupling, with no atom moved.", "The crystal has an inversion, which with time reversal keeps every level twofold, so no band's spins are split.", "Coordinates of k are in the reciprocal axes of the conventional cell."], "values": {"r²SCAN_gap_without_the_coupling_eV": 0.9, "r²SCAN_gap_with_the_coupling_eV": 0.9, "valence_top_at": "near k = (0, 0, 0.49)", "conduction_bottom_at": "near k = (0.33, 0, 0)", "valence_spin_splitting_meV": 0, "valence_spin_splitting_coefficient_α_eV_Å": 0, "conduction_spin_splitting_meV": 0, "conduction_spin_splitting_coefficient_α_eV_Å": 0}, "structure": {"cell": {"a": 8.756, "b": 10.628, "c": 5.134}, "sites": [["Ca", "4c", 0, 0.107, 0.25], ["Ca", "8g", 0.2201, 0.3885, 0.25], ["Nb", "4c", 0, 0.6915, 0.25], ["N", "4c", 0, 0.8739, 0.25], ["N", "8g", 0.2033, 0.6175, 0.25]], "relaxed_in": "r²SCAN", "starting_structure": "a calculated one from the Open Quantum Materials Database"}, "ground_state": {"method": "r²SCAN", "program": "dft", "energy_above_hull_meV_per_atom": 5, "magnetic_order": "none"}, "notes_on_the_results": {"notes": ["Without the coupling, neither edge is a threefold level that lies clear of the other bands, so no split-off energy is given.", "The remaining notes are on the crystal's structure and ground state.", "At its size, the gap in r²SCAN is typically 20 to 40% too narrow, by our tests, and can be under half the real one."]}, "run_times": {"this_property": ["r²SCAN+SOC single point with band energies (14 atoms, 72 k-points, with a search for the band edges over many further k-points): 9 s on 16 vCPUs (AMD EPYC)."]}}